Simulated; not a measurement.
{"formula": "Ba2CuAu6Si", "space_group": "R-3m", "property": "Mössbauer parameters", "of": {"nucleus": "197Au"}, "method": {"name": "r²SCAN", "program": "dft", "known_error": "Those of linear gold(I) were 11 to 38% too small, and those of square-planar gold(III) up to 1.9 mm/s off, most of all where the measured one is near zero."}, "notes": ["Spin–orbit coupling is left out, which can move the gradients at and beside Au. In our tests it moved some heavy elements' by next to nothing, and Bi's in Bi₂Se₃ by over half.", "The line was fitted to shifts from −1.47 to +2.45 mm/s, so one outside that range may be further off."], "values": {"sites": {"Au": {"isomer_shift_mm_per_s": null, "quadrupole_splitting_mm_per_s": -2.96, "Vzz_1e21_V_per_m2": -27.8, "asymmetry": 0.14, "Vzz_axis": "towards a neighbouring Si"}}}, "structure": {"cell": {"a": 6.716, "c": 17.973}, "sites": [["Ba", "6c", 0, 0, 0.2826], ["Cu", "3a", 0, 0, 0], ["Au", "18h", 0.143, 0.857, 0.1078], ["Si", "3b", 0, 0, 0.5]], "relaxed_in": "r²SCAN", "starting_structure": "a calculated one from the Alexandria database"}, "ground_state": {"method": "r²SCAN", "program": "dft", "energy_above_hull_meV_per_atom": 33, "magnetic_order": "none"}, "notes_on_the_results": {"notes": ["The parameters are for atoms at rest. Velocities are for the γ ray of 77.3 keV. The splitting has the sign of eQVzz, for the ground level's tabulated quadrupole moment Q of +547 mb (Stone, IAEA, INDC(NDS)-0833, 2021).", "At Au the isomer shift comes out as +4.62 mm/s.", "By Löwdin's projections in the DFT code, Au's d orbitals hold 9.70 electrons, and dxy + dx²−y² − (dxz + dyz)/2 − dz² is +0.10, with z along the axis of Vzz. These counts move charge from anions to cations, so they compare only between sites with like neighbours, and to about 0.03 electron. A positive imbalance makes Vzz more positive, but uneven p orbitals, which aren't counted, often outweigh it.", "The isomer shift is against a source in Pt, from the density at the nucleus by a straight line that is fitted to the measured shifts of 12 sites. It misses those by nearly a fifth of their range, so the shift isn't given as a value.", "The remaining notes are on the crystal's structure and ground state.", "The crystal's relaxation began in space group C2/m with 10 atoms in the primitive cell, and ended within 0.03 Å of the higher symmetry of space group R-3m."]}, "run_times": {"this_property": ["r²SCAN single point with electric field gradients (10 atoms, 12×12×12 k-mesh): 2.1 min on 16 vCPUs (Intel Xeon).", "r²SCAN single point with electric field gradients on a coarser k-mesh as a check (10 atoms, 864 k-points): 4.5 min on 4 vCPUs (Intel Xeon).", "r²SCAN single point (10 atoms, 384 k-points): 19 s on 16 vCPUs (AMD EPYC).", "Together these used 57 vCPU-minutes."]}}